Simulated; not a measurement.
{"formula": "UAl3C3", "space_group": "P6_3/mmc", "property": "relaxed structure and formation energy", "method": {"name": "r²SCAN", "program": "dft", "known_error": "On compounds of Pa to Cm in our tests, with or without rVV10, it missed over 50 measured formation enthalpies by 0.07 to 0.08 eV per atom and 147 volumes by 2.2% on average."}, "notes": ["A learned potential took the relaxation's first steps, and DFT finished it. No distortion of lower symmetry was looked for, except any that an order of spins or orbitals brings, so the crystal may be unstable against one.", "The values with spin–orbit coupling rest on a further run, with no atom moved and the spins started along c. All the others leave it out. With Pa to Cm we haven't tested the coupling's effect on the formation energy against measurement, and it can differ much between functionals and between programs.", "The hull is built from a list of measured and predicted phases of these elements, in the same method. Most of those were relaxed by a learned potential and then loosely by DFT, which in a few left the potential's cell as it was.", "In our tests the cohesive energies of Th to Cm missed by up to 1 eV per atom.", "The states at the Fermi level are averaged over about 0.1 eV.", "A label such as Al1 counts that element's sites, in the structure's order.", "Our list of phases has no other structure of this formula, so none was compared.", "A partly filled 5f shell has several states in r²SCAN, and a calculation can end in one that is up to 0.1 eV per atom above the lowest, with another gap and another ranking of the magnetic orders. In our tests, r²SCAN's volumes for metals with moments on uranium ran from 4% too small to 7% too large. In our tests against measurement, r²SCAN bound uranium's carbides too weakly, by 0.05 to 0.3 eV per atom, and most where they have least carbon.", "The moments on uranium are the spins alone, without the orbital moment, which opposes the spin and is usually as large or larger. The real moments on uranium, and their order, may be quite different, and in many such metals they vanish.", "Uranium has no stable isotope, so this crystal is radioactive.", "r²SCAN can give a metal moments that are too large, or that the real one lacks, and can choose the wrong order."], "caution": "Some of these results are doubtful; see the notes after them.", "values": {"formation_energy_eV_per_atom": -0.325, "energy_above_hull_meV_per_atom": 0, "cohesive_energy_eV_per_atom": 5.91, "band_gap_eV": 0.0, "states_at_fermi_level_per_eV_per_atom": 0.18, "unenhanced_sommerfeld_coefficient_mJ_per_K2_per_mol_of_atoms": 0.43, "density_g_per_cm3": 6.73, "volume_Å3_per_atom": 12.52, "magnetic_order": "antiferromagnetic", "kind_of_order_is_decided_in_this_method": false, "net_moment_μB_per_formula_unit": 0.0, "formation_energy_with_spin_orbit_eV_per_atom": -0.332, "band_gap_with_spin_orbit_eV": 0.0, "states_at_fermi_level_with_spin_orbit_per_eV_per_atom": 0.21, "dimensions_of_bonding": 3, "is_polar": false, "nearest_neighbours_Å": {"Al–C": 1.96, "U–C": 2.59}, "neighbours": {"U": "6 C at 2.59 Å, 6 Al at 3.09 Å and 6 U at 3.39 Å [UC₆ octahedron, angles 82 to 98°]", "Al1": "5 C (3 at 1.96 and 2 at 2.69 Å) [AlC₃ trigonal plane]", "Al2": "4 C (1 at 2.01 and 3 at 2.08 Å), 3 Al at 2.80 Å and 3 U at 3.09 Å [AlC₄ tetrahedron]", "C1": "5 Al (3 at 1.96 and 2 at 2.01 Å)", "C2": "4 Al (3 at 2.08 and 1 at 2.69 Å) and 3 U at 2.59 Å"}, "lowest_mixture_of_other_formulas": [{"formula": "Al4C3", "space_group": "R-3m", "share_of_atoms": 0.5, "formation_energy_eV_per_atom": -0.22, "structure_is_from": "the Materials Project"}, {"formula": "U2Al2C3", "space_group": "Pnnm", "share_of_atoms": 0.5, "formation_energy_eV_per_atom": -0.329, "structure_is_by_analogy": true}], "energy_above_that_mixture_meV_per_atom": -50}, "structure": {"cell": {"a": 3.394, "c": 17.573}, "sites": [["U", "2a", 0, 0, 0], ["Al", "2c", "1/3", "2/3", 0.25], ["Al", "4f", "1/3", "2/3", 0.6359], ["C", "2d", "1/3", "2/3", 0.75], ["C", "4f", "1/3", "2/3", 0.0967]], "relaxed_in": "r²SCAN", "before_relaxation": {"source": "a calculated one from the Materials Project", "space_group": "P6_3mc", "cell": {"a": 3.388, "c": 17.426}, "sites": [["U", "2a", 0, 0, 0], ["Al", "2b", "1/3", "2/3", 0.133], ["Al", "2b", "1/3", "2/3", 0.3658], ["Al", "2b", "1/3", "2/3", 0.7463], ["C", "2b", "1/3", "2/3", 0.2498], ["C", "2b", "1/3", "2/3", 0.5955], ["C", "2b", "1/3", "2/3", 0.9072]]}}, "notes_on_the_results": {"notes": ["The crystal's relaxation began in space group P6_3mc with 14 atoms in the primitive cell, and ended within 0.03 Å of the higher symmetry of space group P6_3/mmc.", "Through its 6 C, U shares edges with 6 U and 6 Al, and corners with 12 Al. Through its 5 C, Al1 shares edges with 6 Al, and corners with 6 U and 6 Al (Al–C–Al 120°). Through its 4 C, Al2 shares edges with 3 U and 3 Al, and corners with 3 U and 7 Al (Al–C–Al 110 to 180°).", "The formation energy is relative to α-U, fcc Al and graphite.", "The relaxed crystal is itself among the listed phases, one from the Materials Project, and the Materials Project or the COD lists a sample in that entry's space group, which needn't be the relaxed crystal's.", "The magnetic order is undecided, since the lowest states are too close to rank with confidence.", "Its electrons could fill whole bands, but these overlap the next by at least 0.70 eV. DFT can miss strong correlation in the 5f bands of uranium, so the real states at the Fermi level may be quite different."]}, "run_times": {"relaxation_and_ground_state": ["r²SCAN single point, 3 runs (14 atoms): from 14 s (432 k-points, light settings) to 23 s (98 k-points, spin-polarised) on 4 vCPUs (AMD EPYC), summing to 55 s.", "r²SCAN single point, 8 runs (spin-polarised, light settings): from 14 s (14 atoms, 432 k-points) to 56 s (56 atoms, 108 k-points) on 16 vCPUs (AMD EPYC), summing to 4.6 min.", "r²SCAN relaxation, 7 runs (spin-polarised): from 37 s (14 atoms, 675 k-points, 4 steps) to 5.4 min (28 atoms, 242 k-points, 9 steps) on 16 vCPUs (AMD EPYC), summing to 15 min.", "r²SCAN single point with band energies (14 atoms, 900 k-points, bands at 168 k-points, spin-polarised): 29 s on 16 vCPUs (AMD EPYC).", "r²SCAN single point with density of states (14 atoms, 144 k-points, 1,152-point k-mesh for the density of states, spin-polarised): 18 s on 16 vCPUs (AMD EPYC).", "r²SCAN+SOC single point with density of states (14 atoms, 144 k-points, 1,152-point k-mesh for the density of states): 2.1 min on 16 vCPUs (AMD EPYC).", "Together these used 6.2 vCPU-hours."]}}